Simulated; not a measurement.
{"formula": "Cd4Te3S", "space_group": "Pmm2", "property": "point defect", "of": {"defect": "Te vacancy", "site": ["Te", "1c", 0.5, 0, 0.2673]}, "method": {"name": "r²SCAN+rVV10 supercell at one k-point, searched from several starting structures in PBEsol, corrected for its size, and set against HSE06's band edges", "program": "VASP 6.6.1, with our DFT code for the band edges and the permittivity, and pydefect 0.10.1 for the correction", "known_error": "Seven anion vacancies' levels were 0.6 eV from measured ones on average; formation energies were 0.5 eV off for Schottky and Frenkel pairs, nearly all in halides, and a like calculation of neutral oxygen vacancies was 0.8 eV off."}, "notes": ["The remaining notes are on the crystal's structure and ground state.", "Without spin–orbit coupling, a narrow gap in r²SCAN+rVV10 of a compound of Sb, Te, Hg or Tl can be too wide as well as too narrow.", "With spin–orbit coupling a gap in r²SCAN+rVV10 is usually too narrow, so it needn't be nearer the real one than the gap without."], "caution": "Some of these results are doubtful; see the notes after them.", "structure": {"cell": {"a": 4.493, "b": 9.017, "c": 6.305}, "sites": [["Cd", "1a", 0, 0, 0], ["Cd", "1b", 0, 0.5, 0.0561], ["Cd", "2h", 0.5, 0.2697, 0.4989], ["Te", "1c", 0.5, 0, 0.2673], ["Te", "2g", 0, 0.2628, 0.7653], ["S", "1d", 0.5, 0.5, 0.2623]], "relaxed_in": "r²SCAN+rVV10", "starting_structure": "a calculated one, made by putting other elements into a structure from the Materials Project or the Crystallography Open Database and relaxing it with the learned potential PET-OMat"}, "values": {"host_band_gap_eV": 1.35, "stable_charges": [2, 0], "further_charges_may_be_stable": true, "transition_levels": [{"charges": "+2/0", "above_valence_band_eV": 0.8, "below_conduction_band_eV": 0.55}], "formation_energy_with_fermi_level_at_valence_band_top_eV": {"+2": 0.13, "0": 1.74}, "formation_energy_with_fermi_level_in_mid_gap_eV": 1.48, "growth_for_these_energies": {"favours_the_defect": "most", "chemical_potentials_from_elements_at_0_K_eV": {"Te": -1.03}, "in_equilibrium_with": ["the phases into which the crystal would decompose, in its place", "elemental Cd", "solid CdTe from the Materials Project"]}, "opposite_growth": {"chemical_potentials_from_elements_at_0_K_eV": {"Te": 0.0}, "in_equilibrium_with": ["the phases into which the crystal would decompose, in its place", "elemental Te"], "adds_to_formation_energy_eV": 1.03}}, "ground_state": {"method": "r²SCAN+rVV10", "program": "our DFT code", "energy_above_hull_meV_per_atom": 21, "magnetic_order": "none"}, "notes_on_the_results": {"notes": ["Charges from +2 to 0 were calculated, in a supercell of 48 atoms whose images lie 11.0 Å apart. There, at one mean-value k-point, away from Γ, VASP relaxed eight defect structures with PBEsol, and then, with r²SCAN+rVV10, the best at each charge that the defect held. A relaxation stops, often at its first step in the second functional, once it is predicted to gain under 4 meV more in the first or 8 meV in the second, and that gain is counted. One that runs out of steps may have up to 50 meV left. The size correction (after Kumagai and Oba) uses a static permittivity of 10.3 to 10.6 by axis. Of two sites it is on the one that is lowest at a charge of +2, by 0.31 eV in PBEsol. Its other charges were started only there, and on another site its levels may differ.", "Aligned by the mean electrostatic potential, HSE06's valence-band top lies 0.23 eV below r²SCAN+rVV10's, and its conduction-band bottom 0.21 eV above r²SCAN+rVV10's, whose gap is 0.91 eV with the supercell's settings. These values leave out spin–orbit coupling, which narrows the ground state's gap by 0.18 eV. Unless it is said below, a deep level stays put while those edges move, so its depth changes by that edge's shift.", "The level (+2/0) takes more than one electron at once (negative U), and there the charge +1 lies 0.49 eV higher by a hydrogen-like estimate.", "At a charge of +2, its 4 nearest Cd (at first 2.81 to 2.84 Å away) move about 0.7 Å outwards. At a charge of 0, its 4 nearest Cd (at first 2.81 to 2.84 Å away) move by up to 0.6 Å outwards and 0.9 Å inwards.", "These energies put the crystal 21 meV per atom above its competing phases of other formulas, which is within the functional's error, so it is taken as level with them, which narrows the chemical potentials' range or fixes them.", "No run was made at a negative charge, since the search stops where PBEsol shows no level of the defect's own for more electrons, so such a state isn't ruled out.", "The remaining notes are on the crystal's structure and ground state.", "Another structure of this formula, one from Alexandria in space group Pmn2_1, lies 7 meV per atom below the crystal."]}, "run_times": {"this_property": ["Our DFT code, r²SCAN single point, 2 runs (8 atoms): 12 s (140 k-points) and 21 s (36 k-points) on 4 vCPUs (AMD EPYC).", "Our DFT code, r²SCAN single point with band energies, 4 runs (8 atoms): from 11 s (96 k-points, bands at 4 k-points) to 65 s (96 k-points, bands at 108 k-points) on 4 vCPUs, summing to 2.3 min.", "Our DFT code, HSE06 single point (8 atoms, 72 k-points): 81 s on 16 vCPUs (AMD EPYC).", "Our DFT code, r²SCAN DFPT Γ-point phonons, permittivity and Born charges with their ground state (8 atoms, 96 k-points, 350-point k-mesh for the density and further k-points of its own for the field's response): 9.9 min on 4 vCPUs (Intel Xeon Platinum 8488C).", "pydefect, finite-size charge corrections, 7 runs: 2 to 3 s each on 4 vCPUs (AMD EPYC), summing to 15 s.", "Its runs, timed or not, include those on the perfect crystal, and any on an element, but not those behind its hull of competing phases."]}}